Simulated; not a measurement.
{"formula": "Y2FeC4", "space_group": "Ibam", "property": "surface energy and work function", "of": {"face": "(1 1 0)", "termination": "Y, with C at 0.13 Å beneath it as cut"}, "method": {"name": "r²SCAN on a slab", "program": "dft", "known_error": "In our r²SCAN tests on four faces of Fe and Ni, work functions were 0.25 to 1.0 eV too low, and Fe's mean surface energy matched measurement; other magnets' are untested."}, "notes": ["Those differ slightly, which adds to the error of any difference between the runs, and can by itself fail a check.", "The slab was started in the crystal's magnetic order, and no other was tried at the face.", "The surface stress is rough: in our test on one face of a metal, it went from 0.8 to 1.9 N/m with the mesh and the thickness.", "The moments are sizes, for each element's outermost atoms, however deep those lie. Each is within a sphere whose radius is about 0.4 of its atom's shortest bond, so a change in that bond at the face changes the value by that alone.", "The cut parts a slightly buckled plane of atoms, and a face that ends in the whole plane can have very different values.", "The cut breaks 26.2 Y–C (2.40 to 2.69 Å) and 26.2 Y–Y (3.44 to 3.64 Å) bonds per nm², for the two new faces together.", "The slab is bare and stoichiometric. A learned potential (PET-OMat) chose its cut and starting positions, from which r²SCAN relaxed it. A reconstruction may have been missed, and no other thickness was tried.", "The remaining notes are on the crystal's structure and ground state.", "r²SCAN puts the magnetic metals Cr, Fe and Co too low in energy beside many of their compounds, so one that has been made can seem unstable, most of all where that element is among its competing phases."], "caution": "Some of these results are doubtful; see the notes after them.", "structure": {"cell": {"a": 7.452, "b": 9.663, "c": 5.009}, "sites": [["Y", "8j", 0.1579, 0.3559, 0], ["Fe", "4a", 0, 0, 0.25], ["C", "8j", 0.1638, 0.6286, 0], ["C", "8j", 0.1648, 0.0777, 0]], "relaxed_in": "r²SCAN", "starting_structure": "a calculated one from the Materials Project", "slab": {"atoms": 28, "thickness_A": 11.8, "surface_cell": {"a": 5.01, "b": 6.6, "gamma": 112.3}}}, "values": {"surface_energy_J_per_m2": 2.11, "work_function_eV": null, "tensile_surface_stress_averaged_over_directions_N_per_m": 2.0, "outer_atoms_move_out_from_slab_middle_A": {"Y": -0.23}, "moment_within_spheres_of_topmost_atoms_μB": {"Fe": 0.38}, "their_moment_within_spheres_in_the_crystal_μB": {"Fe": 0.51}}, "ground_state": {"method": "r²SCAN", "program": "dft", "energy_above_hull_meV_per_atom": 6, "magnetic_order": "antiferromagnetic"}, "notes_on_the_results": {"notes": ["The crystal has next to no gap, but the slab has one of 0.51 eV, and its Fermi level is taken at the middle of that. So its levels are unreliable, and aren't given as values.", "The remaining notes are on the crystal's structure and ground state.", "DFT often gives a metal weak moments that the real one lacks, so this one's may not be real."]}, "run_times": {"this_property": ["The learned potential PET-OMat, first guess at the structure, which DFT may not use (28 atoms): 7 s on 4 vCPUs (AMD EPYC).", "The learned potential PET-OMat, screening and relaxations of candidate slabs, 4 runs: from 2.2 min (at most 96 atoms, 1 face) to 4.4 min (at most 181 atoms, 5 faces) on 16 vCPUs, summing to 12 min.", "r²SCAN relaxation in a fixed cell, 3 runs (spin-polarised, cell with vacuum): from 1.9 min (28 atoms, 64 k-points, 6 steps) to 2.4 min (84 atoms, 24 k-points, 7 steps) on 16 vCPUs (AMD EPYC), summing to 6.4 min.", "r²SCAN single point, 5 runs (spin-polarised): from 2.4 min (28 atoms, 121 k-points, cell with vacuum) to 5.0 min (84 atoms, 44 k-points, cell with vacuum) on 16 vCPUs (AMD EPYC), summing to 17 min.", "r²SCAN single point with band energies, 2 runs (spin-polarised, cell with vacuum): 3.2 min (28 atoms, 121 k-points, bands at 26 k-points) and 4.5 min (84 atoms, 44 k-points, bands at 18 k-points) on 16 vCPUs (AMD EPYC).", "r²SCAN relaxation in a fixed cell, with its SCF unconverged (84 atoms, 18 k-points, spin-polarised, cell with vacuum): 35 min on 16 vCPUs (AMD EPYC).", "r²SCAN relaxation in a fixed cell (84 atoms, 18 k-points, spin-polarised, cell with vacuum, 9 steps): 6.1 h on 32 vCPUs (Intel Xeon).", "r²SCAN single point (84 atoms, 45 k-points, spin-polarised, cell with vacuum): 15 min on 32 vCPUs (AMD EPYC).", "Together these used 226 vCPU-hours.", "These runs were for 3 cuts of its faces together."]}}